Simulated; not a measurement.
{"formula": "MgTa4Ru5", "space_group": "P4/mmm", "property": "Bader charges", "method": {"name": "r²SCAN, with Bader's analysis of the density", "program": "our DFT code", "known_error": "In our tests on over 100 crystals, our DFT code's and VASP's mean charges of an element differed by 0.01 e in the median, and by about 0.3 e at most, in perchlorates, where our DFT code's match a calculation with all the electrons."}, "notes": ["Sites are numbered by element in the order of the structure's list, and are given only where an element's atoms differ by 0.05 e or more.", "A Bader charge is not an oxidation state: in a salt it's usually smaller, and in an alloy it also counts how the atoms share the space.", "Our own script averages the atoms' charges, and gives any maximum of the density on a bond between two like atoms of a non-metal or metalloid to those atoms.", "Electrons between the atoms, as in an electride, count as an atom's unless the density has a maximum there.", "The values leave out spin–orbit coupling.", "The remaining notes are on the crystal's structure and ground state.", "The magnetic orders were compared without spin–orbit coupling, which is strong on Ru, and can change which is lowest."], "caution": "The crystal's structure or ground state is in some doubt; see the notes after the results.", "structure": {"cell": {"a": 3.163, "c": 15.653}, "sites": [["Mg", "1a", 0, 0, 0], ["Ta", "2g", 0, 0, 0.1952], ["Ta", "2g", 0, 0, 0.3999], ["Ru", "1d", 0.5, 0.5, 0.5], ["Ru", "2h", 0.5, 0.5, 0.1075], ["Ru", "2h", 0.5, 0.5, 0.3008]], "relaxed_in": "r²SCAN", "starting_structure": "a calculated one from the Open Quantum Materials Database"}, "values": {"mean_charges_e": {"Mg": 1.58, "Ta": 1.26, "Ru": -1.32}, "charges_of_unlike_sites_e": {"Ta1": 1.3, "Ta2": 1.21, "Ru1": -1.19, "Ru2": -1.53, "Ru3": -1.17}, "mean_basin_volumes_Å3": {"Mg": 5.3, "Ta": 13.3, "Ru": 19.6}}, "ground_state": {"method": "r²SCAN", "program": "our DFT code", "energy_above_hull_meV_per_atom": 55, "magnetic_order": "ferromagnetic", "kind_of_order_is_decided_in_this_method": false}, "notes_on_the_results": {"notes": ["The remaining notes are on the crystal's structure and ground state.", "The magnetic order is undecided, since the lowest states are too close to rank with confidence. DFT often gives a metal weak moments that the real one lacks, so this one's may not be real."]}, "run_times": {"this_property": ["Our DFT code, r²SCAN single point with Bader charges (10 atoms, 576 k-points, spin-polarised): 18 s on 16 vCPUs (AMD EPYC)."]}}